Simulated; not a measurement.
{"formula": "La2ThS5", "space_group": "Pnma", "property": "band gap under pressure", "method": {"name": "r²SCAN, from cells of slightly less and more volume with the shape and atoms relaxed, at 0 K", "program": "dft", "known_error": "In our tests of r²SCAN on nine mostly stiff crystals without moments, the gap's dE/d ln V was on average 1.0 eV from the measured one and its dE/dP 7 meV per GPa, though a soft crystal's error per GPa can be many times that."}, "notes": ["The slopes leave out spin–orbit coupling, which can change them.", "The remaining notes are on the crystal's structure and ground state.", "The gap in r²SCAN is typically 20 to 30% too narrow, by our tests."], "values": {"gap_slope_with_pressure_meV_per_GPa": -23.5, "gap_slope_with_log_volume_eV": 1.65, "least_direct_gap_slope_with_log_volume_eV": 1.65, "hydrostatic_bulk_modulus_GPa": 70.3}, "structure": {"cell": {"a": 12.184, "b": 8.385, "c": 7.647}, "sites": [["La", "8d", 0.1767, 0.001, 0.0227], ["Th", "4c", 0.0087, 0.25, 0.5721], ["S", "4c", 0.0022, 0.25, 0.9549], ["S", "4c", 0.1878, 0.25, 0.3324], ["S", "4c", 0.2847, 0.25, 0.8045], ["S", "8d", 0.0974, 0.5403, 0.6625]], "relaxed_in": "r²SCAN", "starting_structure": "a calculated one from the Materials Project"}, "ground_state": {"method": "r²SCAN", "program": "dft", "energy_above_hull_meV_per_atom": 0, "band_gap_eV": 1.8, "band_gap_with_spin_orbit_eV": 1.75, "magnetic_order": "none"}, "notes_on_the_results": {"notes": ["With 2% less and more volume (steps of 0.02 in ln V), and the shape and atoms relaxed, the pressure changes by +1.46 and −1.35 GPa, which is a bulk modulus of 70.3 GPa. Each 1% of volume changes a by 0.45%, b by 0.20% and c by 0.35%.", "The r²SCAN gap changes by −34 meV when squeezed and by +32 meV when stretched, so dE/d ln V is 1.65 eV and dE/dP is −23.5 meV per GPa.", "The gap stays direct, so the least direct gap has nearly the same slope."]}, "run_times": {"this_property": ["r²SCAN relaxation in a fixed cell, 6 runs (32 atoms, 75 k-points): from 31 s (1 step) to 74 s (5 steps) on 16 vCPUs (Intel Xeon), summing to 5.3 min.", "r²SCAN single point with band energies, 3 runs (32 atoms, 18 k-points, bands at 19 k-points): 21 to 33 s each on 16 vCPUs (Intel Xeon), summing to 78 s.", "Together these used 1.8 vCPU-hours."]}}